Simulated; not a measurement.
{"formula": "LiMgMoF6", "space_group": "P-31c", "property": "a calculation that gave no result", "of": {"calculation": "magnetocrystalline anisotropy", "settings": {"functional": "r2SCAN", "self-consistent": false}}, "method": {"name": "magnetocrystalline anisotropy, for the crystal as relaxed in r²SCAN+U (U = 2.7 eV on Mo)", "program": "dft"}, "notes": ["The remaining notes are on the crystal's structure and ground state.", "The gap in r²SCAN+U may be too narrow, but a U on Mo or W can also open a gap in a crystal that is really a metal.", "r²SCAN+U can choose the wrong magnetic order, or give one to a crystal that really has none."], "caution": "The crystal's structure or ground state is in some doubt; see the notes after the results.", "structure": {"cell": {"a": 5.101, "c": 8.901}, "sites": [["Li", "2c", "1/3", "2/3", 0.25], ["Mg", "2b", 0, 0, 0], ["Mo", "2d", "2/3", "1/3", 0.25], ["F", "12i", 0.0086, 0.3298, 0.127]], "relaxed_in": "r²SCAN+U (U = 2.7 eV on Mo)", "starting_structure": "a calculated one from the Alexandria database"}, "ground_state": {"method": "r²SCAN+U", "program": "dft", "energy_above_hull_meV_per_atom": 20, "magnetic_order": "antiferromagnetic", "kind_of_order_is_decided_in_this_method": false}, "notes_on_the_results": {"notes": ["The anisotropy is not settled, since second variation couldn't be solved, and self-consistent runs alone aren't made for an order of so low a symmetry. The finest k-mesh has 24 points, with a smearing of 0.05 eV.", "The remaining notes are on the crystal's structure and ground state.", "The crystal lies 20 meV per atom above another structure of this formula, one from our own calculations in space group P4_2nm.", "The magnetic order is undecided, since the lowest states are too close to rank with confidence.", "The gap depends on the order: in r²SCAN+U and on the same k-points, another state, with a net moment of 3.0 μB per formula unit, has a gap that is 0.09 eV narrower."]}, "run_times": {"this_calculation": ["r²SCAN single point with force-theorem magnetic anisotropy, stopped by an error (36 atoms, 24 k-points, spin-polarised): 71 s on 16 vCPUs (Intel Xeon).", "r²SCAN single point (36 atoms, 24 k-points, spin-polarised): 21 s on 16 vCPUs (Intel Xeon).", "pymatgen, Ewald sums of magnetic dipoles: 1 s on 4 vCPUs (AMD EPYC).", "Together these used 25 vCPU-minutes."]}}